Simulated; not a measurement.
{"formula": "Co3Ir", "space_group": "Pnma", "property": "plasma frequency and Fermi velocity", "method": {"name": "r²SCAN", "program": "The DFT code and BoltzTraP2 26.3.1", "known_error": "In our tests on 28 metals, its plasma frequencies missed the measured ones by 13% in the median and were mostly too high, most of all in the magnets Fe and FeSn, at 1.7 and 2.6 times the measured."}, "notes": ["BoltzTraP2 interpolated the bands from 3432 irreducible k-points. The sums over the Fermi surface are at 300 K, without spin–orbit coupling. The plasma frequency is Drude's, unscreened. All electrons are taken to have one mean free path λ, which isn't calculated. Correlations that make electrons heavier are left out.", "These are the figures of the magnetic order that is given, and can change much with that order.", "The remaining notes are on the crystal's structure and ground state.", "r²SCAN puts the magnetic metals Cr, Fe and Co too low in energy beside many of their compounds, so one that has been made can seem unstable, most of all where that element is among its competing phases.", "r²SCAN can give a metal moments that are too large, or that the real one lacks, and can choose the wrong order."], "values": {"plasma_frequency_eV": 4.18, "rms_fermi_velocity_1e5_m_per_s": 3.27, "resistivity_times_mean_free_path_1e-16_ohm_m2": 10.8, "lowest_plasma_frequency_eV": 4.03, "highest_plasma_frequency_eV": 4.3, "resistivity_times_mean_free_path_along_best_axis_1e-16_ohm_m2": 10.1, "resistivity_times_mean_free_path_along_worst_axis_1e-16_ohm_m2": 11.2, "spin_polarisation_of_current_percent": 16}, "structure": {"cell": {"a": 4.485, "b": 8.284, "c": 5.098}, "sites": [["Co", "4c", 0.0783, 0.25, 0.1285], ["Co", "8d", 0.2454, 0.5048, 0.8704], ["Ir", "4c", 0.0737, 0.25, 0.6223]], "relaxed_in": "r²SCAN", "starting_structure": "a calculated one from the Alexandria database"}, "ground_state": {"method": "r²SCAN", "program": "dft", "energy_above_hull_meV_per_atom": 15, "magnetic_order": "ferromagnetic"}, "notes_on_the_results": {"notes": ["The plasma frequency is 4.30 eV along b, 4.21 along c and 4.03 along a, with a root mean square of 4.18.", "The resistivity times λ is 10.1 × 10⁻¹⁶ Ω m² along b, 11.2 along c and 11.2 along a, with a harmonic mean of 10.8.", "The mean plasma frequency is 3.18 eV for the majority spin and 2.72 eV for the minority spin, which add in squares. In these sums the two spins have 0.15 and 0.59 states per eV and atom, with root-mean-square velocities of 5.55 and 2.38 × 10⁵ m/s. With one relaxation time, the current's spin polarisation is 16%, in favour of the majority spin."]}, "run_times": {"this_property": ["r²SCAN single point with band energies, 32 runs (16 atoms, 448 k-points, spin-polarised): from 34 s (bands at 209 k-points) to 2.4 min (bands at 236 k-points) on 16 vCPUs, summing to 36 min.", "BoltzTraP2, band interpolation and Boltzmann transport, 4 runs (16 atoms, 31 bands): from 12 s (80 irreducible k-points) to 29 s (1,254 irreducible k-points) on 4 vCPUs (AMD EPYC), summing to 72 s.", "BoltzTraP2, band interpolation and Boltzmann transport (16 atoms, 31 bands, 3,432 irreducible k-points): 48 s on 32 vCPUs (AMD EPYC).", "Together these used 10 vCPU-hours."]}}